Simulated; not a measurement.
{"formula": "Ba8IrF2", "space_group": "C2/m", "property": "orbital make-up of the electronic states", "method": {"name": "r²SCAN+rVV10, with Löwdin's projections of the states", "program": "our DFT code", "known_error": "In our tests on 61 crystals, our DFT code and VASP agreed within 0.05 eV on a centre and 1 point on a share nine times in ten, but another choice of orbitals often changes a share by 10 to 60% of itself, and typically moves a centre by 0.1 eV, or by 0.3 for an early metal's d and 0.7 for a metal's p."}, "notes": ["Our DFT code projects the states on free atoms' orbitals, made orthogonal by Löwdin's method, and our own script averages over energy, so counts and shares are approximate.", "The values leave out spin–orbit coupling.", "The remaining notes are on the crystal's structure and ground state.", "r²SCAN+rVV10 can give a metal moments that are too large, or that the real one lacks, and can choose the wrong order."], "caution": "Some of these results are doubtful; see the notes after them.", "structure": {"cell": {"a": 15.262, "b": 9.471, "c": 7.358, "beta": 91.4}, "sites": [["Ba", "4i", 0.1525, 0, 0.279], ["Ba", "4i", 0.3452, 0, 0.7202], ["Ba", "8j", 0.0953, 0.2179, 0.7792], ["Ir", "2a", 0, 0, 0], ["F", "4i", 0.1815, 0, 0.644]], "relaxed_in": "r²SCAN+rVV10", "starting_structure": "a calculated one from the Alexandria database"}, "values": {"filled_shells": null, "shares_at_the_fermi_level_percent": null}, "ground_state": {"method": "r²SCAN+rVV10", "program": "our DFT code", "energy_above_hull_meV_per_atom": 54, "magnetic_order": "ferromagnetic", "kind_of_order_is_decided_in_this_method": false}, "notes_on_the_results": {"notes": ["A run for this analysis departs from the ground state's: a moment differs by 0.17 μB. So one of the two isn't converged, or they are in different states. For that reason its figures, which follow, don't count as the crystal's values. Filled states per atom, of the shells that this analysis covers, with their centre, and in brackets their mean energies around the 10% and the 90% mark: Ba 5p, 6.0 electrons at −14.41 eV (−14.91 to −14.13); Ir 5d, 8.9 electrons at −2.03 eV (−2.19 to −1.77); F 2p, 5.7 electrons at −7.12 eV (−7.16 to −7.08). Energies are from the Fermi level, and states are counted down to −12 eV, or −17 for Ba 5p. A shell may have gaps between its marks, and a little weight in a distant band can pull either one far out.", "A run for this analysis departs from the ground state's: a moment differs by 0.17 μB. So one of the two isn't converged, or they are in different states. For that reason its figures, which follow, don't count as the crystal's values. States at the Fermi level, per eV and per atom of each element: Ba 5d 0.767, Ir 5d 0.118 and F 2p 0.031. So the states there are 77% Ba 5d, 1% Ir 5d, 1% F 2p and 21% in other orbitals. The d shell of Ba is wide enough to take in part of its neighbours' states, so its share can be too high. All the states, of both spins, per eV and atom: 0.724 at the Fermi level. Below it they average 0.800 over 0.3 eV and 0.617 over 1.5 eV, and above it 0.685 and 1.221. Within 1.5 eV of the Fermi level, and averaged over about 0.1 eV, that density is highest (1.75) at +1.10 eV. It is lowest (0.27) at −1.30 eV."]}, "run_times": {"this_property": ["Our DFT code, r²SCAN+rVV10 single point with density of states, 4 runs (11 atoms, 576-point k-mesh for the density of states, spin-polarised): from 7.9 min to 11 min (both of those: 5×5×5 k-mesh) on 16 vCPUs (AMD EPYC), summing to 37 min.", "Of these, the runs added for the analysis of the shells (methods run: r²SCAN+rVV10) used 5.2 vCPU-hours.", "Of these, the runs added for the analysis of the Fermi level (methods run: r²SCAN+rVV10) used 4.7 vCPU-hours.", "A calculation may also rest on runs that weren't added for it."]}}